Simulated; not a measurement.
{"formula": "Sr2Pd4AgGe3", "space_group": "P-4m2", "property": "plasma frequency and Fermi velocity", "method": {"name": "r²SCAN", "program": "The DFT code and BoltzTraP2 26.3.1", "known_error": "In our tests on 28 metals, its plasma frequencies missed the measured ones by 13% in the median and were mostly too high, most of all in the magnets Fe and FeSn, at 1.7 and 2.6 times the measured."}, "notes": ["BoltzTraP2 interpolated the bands from 252 irreducible k-points. The sums over the Fermi surface are at 300 K, without spin–orbit coupling. The plasma frequency is Drude's, unscreened. All electrons are taken to have one mean free path λ, which isn't calculated. Correlations that make electrons heavier are left out."], "structure": {"cell": {"a": 4.419, "c": 10.317}, "sites": [["Sr", "2g", 0, 0.5, 0.2521], ["Pd", "1a", 0, 0, 0], ["Pd", "1b", 0.5, 0.5, 0], ["Pd", "2g", 0, 0.5, 0.6429], ["Ag", "1c", 0.5, 0.5, 0.5], ["Ge", "1d", 0, 0, 0.5], ["Ge", "2g", 0, 0.5, 0.8815]], "relaxed_in": "r²SCAN", "starting_structure": "a calculated one from the Alexandria database"}, "values": {"plasma_frequency_eV": 4.6, "rms_fermi_velocity_1e5_m_per_s": 6.0, "resistivity_times_mean_free_path_1e-16_ohm_m2": 14.3, "lowest_plasma_frequency_eV": 3.44, "highest_plasma_frequency_eV": 5.08, "resistivity_times_mean_free_path_along_best_axis_1e-16_ohm_m2": 11.6, "resistivity_times_mean_free_path_along_worst_axis_1e-16_ohm_m2": 27.2}, "ground_state": {"method": "r²SCAN", "program": "dft", "energy_above_hull_meV_per_atom": 24, "magnetic_order": "none"}, "notes_on_the_results": {"notes": ["The plasma frequency is 5.08 eV in the ab plane and 3.44 along c, with a root mean square of 4.60. On their own k-mesh, these sums have 0.45 states per eV and atom at the Fermi level.", "The resistivity times λ is 11.6 × 10⁻¹⁶ Ω m² in the ab plane and 27.2 along c, with a harmonic mean of 14.3."]}, "run_times": {"this_property": ["r²SCAN single point with band energies (10 atoms, 256 k-points, bands at 50 k-points): 37 s on 4 vCPUs (AMD EPYC).", "r²SCAN single point with band energies, 4 runs (10 atoms, 256 k-points): from 15 s (bands at 115 k-points) to 36 s (bands at 320 k-points) on 16 vCPUs (AMD EPYC), summing to 1.9 min.", "BoltzTraP2, band interpolation and Boltzmann transport, 3 runs (10 atoms, 7 bands): from 4 s (50 irreducible k-points) to 6 s (252 irreducible k-points) on 4 vCPUs (AMD EPYC), summing to 15 s.", "Together these used 35 vCPU-minutes."]}}